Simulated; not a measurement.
{"formula": "ZnSb", "space_group": "Pbca", "property": "the gap and the moments in a hybrid functional", "method": {"name": "a hybrid functional, starting from the crystal as relaxed in r²SCAN", "program": "dft", "settings": {"hybrid": "r2SCANh"}, "run_in": "r²SCANh", "as_run": ["The DFT code calculated the crystal as relaxed in r²SCAN, with no atom moved, in r²SCANh, which has 10% exact exchange at every range, with the rest of exchange and correlation from r²SCAN."], "in_general": "Bands and any moments are made self-consistent in the hybrid from the ground state's magnetic order, with atoms held and without spin–orbit coupling. The less a crystal screens, the more exact exchange it needs. In our tests against 125 nonmagnetic solids' measured gaps, HSE06 was mostly nearer where PBE0 gave under 5 eV, which averaged 0.5 too wide. PBE0 was nearer above. Beyond 6.5 eV both fell short. The DFT code gives the levels and the moments, and our own scripts find the band edges among them."}, "notes": ["The DFT code calculated the crystal as relaxed in r²SCAN, with no atom moved, in r²SCANh, which has 10% exact exchange at every range, with the rest of exchange and correlation from r²SCAN."], "values": {"band_gap_by_r²SCANh_in_eV": 0.73}, "structure": {"cell": {"a": 6.22, "b": 7.729, "c": 8.138}, "sites": [["Zn", "8c", 0.0366, 0.1041, 0.1269], ["Sb", "8c", 0.1416, 0.5832, 0.8914]], "relaxed_in": "r²SCAN", "starting_structure": "a measured one from the Crystallography Open Database"}, "notes_on_the_results": {"notes": ["Band gap (r²SCANh): 0.73 eV, indirect, from a point near k = (0.43, 0, 0) to a point near k = (0.27, 0.24, 0.12). At their nearest, the two edges' k-points lie 0.27 Å⁻¹ apart. The least direct gap is 1.04 eV, at a point near k = (0.47, 0, 0). r²SCAN's own gap is 0.36 eV, and its least direct gap is 0.66 eV. Here k is in the reciprocal axes of the conventional cell."]}, "run_times": {"this_calculation": ["r²SCANh single point (16 atoms, 54 k-points): 4.7 min on 16 vCPUs (Intel Xeon).", "r²SCANh single point with band energies (16 atoms, 54 k-points, bands at 10 k-points): 7.7 min on 16 vCPUs (AMD EPYC).", "Together these used 3.3 vCPU-hours."]}}